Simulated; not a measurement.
{"formula": "Ni2O(SO4)", "space_group": "I4_1/amd", "property": "altermagnetism and spin splitting", "method": {"name": "r²SCAN+U (U = 2.4 eV on Ni)", "program": "dft", "known_error": "Its classing of a given order agreed with a second analysis for all 137 antiferromagnets in our tests, and r²SCAN overstated the largest splitting by 40% in the one metal that we set against photoemission (Yang et al., arXiv:2405.12575)."}, "notes": ["These values belong to the calculated collinear order, which may well not be the real one, and another order would have others.", "The remaining notes are on the crystal's structure and ground state.", "In our tests on oxides of divalent Mn or Ni, the gap in r²SCAN with a U was mostly too narrow, by up to 1.8 eV.", "r²SCAN+U can choose the wrong magnetic order, or give one to a crystal that really has none."], "structure": {"origin_choice": 2, "cell": {"a": 5.422, "c": 11.876}, "sites": [["Ni", "8c", 0, 0, 0], ["S", "4b", 0, 0.25, 0.375], ["O", "4a", 0, 0.75, 0.125], ["O", "16h", 0, 0.0239, 0.3059]], "relaxed_in": "r²SCAN+U (U = 2.4 eV on Ni)", "starting_structure": "a calculated one from the Alexandria database"}, "values": {"is_altermagnet": true, "largest_spin_moment_within_a_sphere_μB": 1.69, "wave_type": "d", "mean_splitting_in_the_top_1_eV_of_filled_states_eV": 0.122, "mean_splitting_in_the_bottom_1_eV_of_empty_states_eV": 0.13, "largest_splitting_in_those_filled_states_eV": 0.573, "is_clearly_below_other_sorts_of_order": null, "best_other_order_less_best_altermagnet_meV_per_magnetic_atom": 0.5}, "ground_state": {"method": "r²SCAN+U", "program": "dft", "energy_above_hull_meV_per_atom": 73, "magnetic_order": "antiferromagnetic"}, "notes_on_the_results": {"notes": ["In the calculated order, spins are parallel out to 2.71 Å, and opposed in all of the Ni–Ni pairs at 3.53 Å. The real crystal's pattern can be another.", "It is an altermagnet, of d-wave type. No translation or inversion takes one spin's atoms to the other's, but a fourfold screw rotation does. So the two spins' bands are split, with a sign that changes across two surfaces through Γ. Of the orders that were searched, the best that isn't an altermagnet lies 0.5 meV per Ni higher. That compares the best order of each sort on the structure and k-points of the search's rougher runs, and so leaves out what each gains by relaxing. An order that alternates from cell to cell is no altermagnet. For each of the 3 distinct ways to double the cell, the one that is most like this order was also run, with no atom moved from this order's own relaxed structure. The lowest of those, which alternates across the (001) planes, lies 0.7 meV per Ni higher. The energy that is given for the best other order counts the lowest of the doubled cells too.", "The splittings leave out spin–orbit coupling, and are between each band and the same band of the other spin at its k-point. A mean splitting is over a mesh of 1,009 k-points that is skewed to keep off the planes where symmetry allows no splitting. The largest splitting found in the top 1 eV of the filled states is 0.57 eV, between −1.05 and −0.48 eV from the valence top, at a point near k = (0.44, 0, 0.06). Bands are paired in order of energy, which understates a splitting where they cross. Here k is in the reciprocal axes of the conventional cell."]}, "run_times": {"this_property": ["r²SCAN+U single point with band energies, 2 runs (16 atoms, 200 k-points, bands at 252 k-points, spin-polarised): 27 to 28 s each on 16 vCPUs (AMD EPYC).", "r²SCAN+U single point (16 atoms, 128 k-points, spin-polarised): 19 s on 4 vCPUs (AMD EPYC).", "r²SCAN+U single point, 3 runs (32 atoms, 64 k-points, spin-polarised): 10 to 25 s each on 16 vCPUs (AMD EPYC), summing to 54 s.", "Together these used 30 vCPU-minutes."]}}